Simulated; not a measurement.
{"formula": "CaYbH2Cl2", "space_group": "P4mm", "property": "Bader charges", "method": {"name": "r²SCAN, with Bader's analysis of the density", "program": "our DFT code", "known_error": "In our tests on over 100 crystals, our DFT code's and VASP's mean charges of an element differed by 0.01 e in the median, and by about 0.3 e at most, in perchlorates, where our DFT code's match a calculation with all the electrons."}, "notes": ["A Bader charge is not an oxidation state: in a salt it's usually smaller, and in an alloy it also counts how the atoms share the space.", "Our own script averages the atoms' charges, and gives any maximum of the density on a bond between two like atoms of a non-metal or metalloid to those atoms.", "The values leave out spin–orbit coupling.", "The remaining notes are on the crystal's structure and ground state.", "r²SCAN binds trivalent Yb too weakly, by about 0.6 eV for each Yb atom beyond its usual error, and divalent YbCl₂ by 0.4, in our tests against measurement.", "r²SCAN puts ytterbium's filled 4f states too high, so the real gap may be much wider than r²SCAN's.", "The ground state's two gaps alone don't show whether spin–orbit coupling has inverted the bands.", "With spin–orbit coupling a gap in r²SCAN is usually too narrow, unless the bands are inverted, so it needn't be nearer the real one than the gap without."], "values": {"mean_charges_e": {"Ca": 1.54, "Yb": 1.55, "H": -0.72, "Cl": -0.83}, "mean_basin_volumes_Å3": {"Ca": 12.9, "Yb": 15.6, "H": 9.4, "Cl": 25.6}}, "structure": {"cell": {"a": 3.781, "c": 6.89}, "sites": [["Ca", "1a", 0, 0, 0], ["Yb", "1b", 0.5, 0.5, 0.3836], ["H", "2c", 0.5, 0, 0.1946], ["Cl", "1a", 0, 0, 0.5381], ["Cl", "1b", 0.5, 0.5, 0.8422]], "relaxed_in": "r²SCAN", "starting_structure": "a calculated one from the Open Quantum Materials Database"}, "ground_state": {"method": "r²SCAN", "program": "our DFT code", "energy_above_hull_meV_per_atom": 4, "magnetic_order": "none"}, "run_times": {"this_property": ["Our DFT code, r²SCAN single point with Bader charges (6 atoms, 384 k-points): 19 s on 4 vCPUs (Intel Xeon)."]}}